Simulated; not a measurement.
{"molecule": "TiCl(NH2)", "what": "The cross section and rate for the ionisation of amidochlorotitanium by electrons, with its polarisability, in the gas", "formula": "H2ClNTi", "ligands": {"NH2": "amido"}, "about": "Each species is calculated as one molecule in vacuum, in its lowest form found. Molecules are chosen to fill series, and some have never been made.", "series": ["The ions of MCl(NH2), in the gas", "The ions of Ti(NH2)X, in the gas", "The ions of TiClX, in the gas", "The ions of TiClₙ(NH2), in the gas", "The ions of TiCl₂₋ₙ(NH2)ₙ, in the gas", "The ions of TiCl(NH2)ₙ, in the gas"], "method": {"structure": "The lowest form found of the neutral, a triplet, from starts that the learned potential OrbMol-v2 proposed. It was relaxed in ωB97X-D3(BJ), in PySCF.", "cross_section": "The binary-encounter-Bethe (BEB) model of Kim and Rudd (Phys. Rev. A 50, 3954), a formula with no fitted constant, on the binding and kinetic energies of Hartree–Fock orbitals from PySCF 2.15.1. Those are in def2-TZVP. The level with the largest share (98%) of the orbital that ωB97X-D3(BJ)'s ion lacks is moved to ωB97M-V's vertical ionisation energy, as is any that lies above that, and the others keep Hartree–Fock's energies, which are often too deep. The rates depend strongly on those levels, so they're rougher than the peak. It's the total over all the ions that a collision gives, but leaves out excitation followed by autoionisation. Orbitals of like energies are listed together. Atoms beyond Ne have that basis uncontracted, and SBKJC core potentials, after Huo and Kim (Chem. Phys. Lett. 319, 576). Ionisation from those cores is left out.", "on_G₀W₀'s_levels": "The same sum, on ωB97X-D3(BJ)'s orbitals in that basis, with their binding energies from PySCF's G₀W₀ (density-fitted, by analytic continuation), and with no level moved. Each estimates a band of the photoelectron spectrum, without spin–orbit coupling, though beyond about 20 eV a real band often breaks up into satellites. Levels that DFT puts deeper than 40 eV only keep DFT's energies, and are marked so. A level's make-up is Löwdin's, in the free atoms' orbitals. Each spin has levels of its own, which only roughly stand for the ion's multiplets.", "dipole_and_polarisability": "ωB97M-V without its VV10 term, in PySCF, with all electrons in x2c-TZVPPall and diffuse functions. The polarisability is the electronic part alone, from the dipole in small static fields."}, "checks_against_measurements": ["On 1 measured peak cross section of a transition metal's compound, BEB on Hartree–Fock's levels is off by 0.30 Å² (2.0%), but that is too few to judge. BEB on G₀W₀'s levels is off by 9.7%.", "The rates, and the cross sections away from the peak, aren't checked.", "On 23 measured first photoelectron bands of transition metals' compounds (mostly closed shells), G₀W₀ is off by a mean of 0.25 eV (2.6%) and at most 0.7 eV, which passes the limit of 5% that was set beforehand. Their deeper levels aren't checked.", "On 16 measured polarisabilities (of hydrides, halides, three metallocenes and OsO4), ωB97M-V is off by a mean of 0.31 Å³ (3.6%), which passes the limit of 6% that was set beforehand, as do its trends. It had no case like this one, so this counts as unchecked."], "vertical_ionisation_energy_eV": {"ωB97M-V": 7.39, "PBE0-D3(BJ)": 7.38, "r²SCAN-D4": 7.33, "B2GP-PLYP-D3(BJ)": 7.36, "CCSD(T)": 7.39}, "Hartree–Fock_orbitals_[binding_eV,kinetic_eV,electrons]": [[8.8, 57.9, 1, "moved to the ionisation energy"], [10.3, 37.4, 1], [10.7, 39.1, 1], [11.5, 51.8, 1], [11.8, 22.3, 3], [12.3, 71.5, 1], [12.6, 28.3, 1], [12.6, 34.0, 1], [14.5, 44.3, 2], [16.9, 34.8, 2], [28.0, 15.9, 2], [29.5, 49.9, 2], [47.6, 65.0, 3], [51.3, 65.1, 3], [78.0, 36.9, 1], [81.1, 36.9, 1], [422.1, 601.9, 2]], "BEB_cross_section_Å²": {"8 eV": 0.0526, "10 eV": 0.235, "12 eV": 0.605, "15 eV": 1.99, "20 eV": 4.23, "30 eV": 7.02, "50 eV": 9.19, "70 eV": 9.65, "100 eV": 9.38, "200 eV": 7.49, "500 eV": 4.43, "1000 eV": 2.7}, "its_peak": {"eV": 73, "Å²": 9.65}, "BEB_rate_coefficient_for_Maxwellian_electrons_m³_per_s": {"kT = 2 eV": {"value": 4.2e-16, "with_the_methods'_highest_and_lowest_ionisation_energies": [4.2e-16, 4.3e-16]}, "kT = 3 eV": {"value": 2.8e-15, "with_the_methods'_highest_and_lowest_ionisation_energies": [2.8e-15, 2.8e-15]}, "kT = 5 eV": {"value": 1.6e-14, "with_the_methods'_highest_and_lowest_ionisation_energies": [1.6e-14, 1.6e-14]}, "kT = 10 eV": {"value": 7.4e-14, "with_the_methods'_highest_and_lowest_ionisation_energies": [7.4e-14, 7.4e-14]}}, "on_G₀W₀'s_levels": {"G₀W₀_levels_[binding_eV,kinetic_eV,electrons,make-up]": [[7.4, 59.9, 1, "54% Ti 3d, 38% Ti 4s"], [8.4, 100.6, 1, "91% Ti 3d"], [9.9, 40.8, 2, "86% N 2p"], [11.2, 23.8, 4, "91% Cl 3p"], [11.8, 31.3, 2, "79% Cl 3p"], [13.3, 45.2, 2, "60% N 2p"], [16.2, 35.8, 2, "64% N 2p, 32% H 1s"], [23.5, 16.1, 2, "91% Cl 3s"], [25.9, 50.7, 2, "61% N 2s, 30% H 1s"], [42.5, 64.5, 3, "99% Ti 3p", "DFT's"], [44.2, 64.8, 3, "99% Ti 3p", "DFT's"], [67.8, 36.6, 1, "99% Ti 3s", "DFT's"], [69.4, 36.7, 1, "99% Ti 3s", "DFT's"], [391.3, 601.4, 2, "100% N 1s", "DFT's"]], "BEB_cross_section_Å²": {"8 eV": 0.0516, "10 eV": 0.307, "12 eV": 0.978, "15 eV": 2.69, "20 eV": 5.18, "30 eV": 8.25, "50 eV": 10.5, "70 eV": 10.9, "100 eV": 10.6, "200 eV": 8.36, "500 eV": 4.92, "1000 eV": 2.99}, "its_peak": {"eV": 70, "Å²": 10.9}, "BEB_rate_coefficient_for_Maxwellian_electrons_m³_per_s": {"kT = 2 eV": 5.6e-16, "kT = 3 eV": 3.7e-15, "kT = 5 eV": 2e-14, "kT = 10 eV": 8.8e-14}, "agreement": "Its first level, at 7.39 eV, is within 1% of ωB97M-V's vertical ionisation energy. Its peak is 13% above that on Hartree–Fock's levels, and its rate at kT = 3 eV is 32% above theirs."}, "in_ωB97M-V": {"dipole_moment_D": 3.55, "mean_polarisability_Å³": 11.0}, "atoms_in_ωB97X-D3(BJ)_Å": "Ti 0.000 0.000 0.000; Cl -0.309 -1.261 -1.850; N -1.000 0.958 1.328; H -1.999 1.075 1.432; H -0.555 1.459 2.091", "run_times": ["ωB97X-D3(BJ) relaxations of a neutral species, with its vibrations, and its single points in four functionals and with spin–orbit coupling, and its ions at that structure, its Hartree–Fock orbitals and its dipole in small fields, in PySCF (5 atoms): 673 s on 4 vCPUs (AMD EPYC).", "ωB97X-D3(BJ) single points of a neutral and its cation, with the neutral's Hartree–Fock orbitals and G0W0 levels, in PySCF (5 atoms): 64 s on 4 vCPUs (Intel Xeon)."]}